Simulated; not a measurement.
{"formula": "Ba2TmNbO6", "space_group": "Fm-3m", "property": "point defect", "of": {"defect": "Mg on Tm's site"}, "method": {"name": "r²SCAN supercell at one k-point, searched from several starting structures in PBEsol, relaxed in VASP, given its energies by single points in our DFT code, corrected for its size, and set against HSE06's band edges", "program": "VASP 6.6.1 for the supercells' structures, with our DFT code for their energies, our DFT code for the band edges and the permittivity, and pydefect 0.10.1 for the correction", "known_error": "Twenty-four acceptors' levels were 0.26 eV from measured ones on average, and mostly too deep, and localised holes were up to 0.8 eV too deep; formation energies were 0.5 eV off for Schottky and Frenkel pairs, nearly all in halides, and a like calculation of neutral oxygen vacancies was 0.8 eV off. All those tests but the oxygen vacancies' had VASP's energies for the supercells, and not our DFT code's. The cells weren't relaxed again in our DFT code, which would usually change the energies only slightly. A capture's relaxation and emission peak are more sensitive to that."}, "notes": ["Aligned by the mean electrostatic potential, HSE06's valence-band top lies 0.72 eV below r²SCAN's, and its conduction-band bottom 0.32 eV above r²SCAN's, whose gap is 3.46 eV with the supercell's settings. The 4f electrons of Tm are held in the core, so any band edge, level or trapping that they would bring is left out. Unless it is said below, a deep level stays put while those edges move, so its depth changes by that edge's shift.", "Only the nearest neighbours are listed, so longer bonds may be left out. In such a compound of Nb, HSE06's gap may be too wide as well as too narrow, and the levels' depths err with it. The edges' error also passes into the formation energies of charged states, and of those with a shallow or localised carrier.", "The remaining notes are on the crystal's structure and ground state.", "Tm is calculated as trivalent, with its 4f electrons held in the core, so their moment and levels are left out. Its PAW file is pslibrary's, regenerated with an added f projector that was set by agreement with VASP.", "Tm's empty 4f level may really lie below the conduction band, and narrow the gap.", "The gap in r²SCAN is usually too narrow, unless a real 4f level lies inside it."], "caution": "Some of these results are doubtful; see the notes after them.", "structure": {"cell": {"a": 8.396}, "sites": [["Ba", "8c", 0.25, 0.25, 0.25], ["Tm", "4a", 0, 0, 0], ["Nb", "4b", 0.5, 0.5, 0.5], ["O", "24e", 0.2622, 0, 0]], "relaxed_in": "r²SCAN", "starting_structure": "a calculated one from the Materials Project"}, "values": {"host_band_gap_eV": 4.5, "stable_charges": [2, 0, -1], "further_charges_may_be_stable": true, "transition_levels": [{"charges": "+2/0", "above_valence_band_eV": null, "below_conduction_band_eV": null}, {"charges": "0/-1", "above_valence_band_eV": 0.8, "below_conduction_band_eV": 3.7, "kind": "hole localised at the defect"}], "formation_energy_with_fermi_level_at_valence_band_top_eV": {"+2": null, "+1": 0.43, "0": 1.13, "-1": 1.93}, "formation_energy_with_fermi_level_in_mid_gap_eV": -0.32, "growth_for_these_energies": {"favours_the_defect": "most", "chemical_potentials_from_elements_at_0_K_eV": {"Mg": -4.85, "Tm": -8.89}, "in_equilibrium_with": ["O₂ gas at 1000 K and 1 bar", "solid BaO from the Materials Project", "solid MgO from the Materials Project", "solid Ba₃MgNb₂O₉ from the Materials Project"]}, "unpaired_electrons_outside_4f_shells": {"+2": 1, "0": 1, "-1": 0}, "capture_of_a_carrier": {"charge_before": 0, "captures": "electron", "zero_phonon_line_eV": 3.7, "relaxation_energy_eV": 1.24, "mean_phonon_energy_meV": 47, "huang_rhys_factor": 26.3, "classical_barrier_to_nonradiative_capture_eV": 1.21, "emission_peak_if_radiative_eV": 2.45, "emission_width_at_300_K_eV": 0.67}}, "ground_state": {"method": "r²SCAN", "program": "our DFT code", "energy_above_hull_meV_per_atom": 0, "magnetic_order_without_4f_moments": "none"}, "notes_on_the_results": {"notes": ["Charges from +3 to −1 were calculated, in a supercell of 60 atoms whose images lie 10.3 Å apart. There, at one mean-value k-point, away from Γ, VASP relaxed 17 defect structures with PBEsol, and then, with r²SCAN, the best at each charge that the defect held. A relaxation stops, often at its first step in the second functional, once it is predicted to gain under 4 meV more in the first or 8 meV in the second, and that gain is counted. One that runs out of steps may have up to 50 meV left. The size correction (after Kumagai and Oba) uses a static permittivity of 45.", "The formation energies and levels are from single points in our DFT code with r²SCAN, at the same k-point, on the structures that VASP relaxed: the perfect cell's and the defect's at charges of +3, +2, +1 and −1, and also as the trapped hole distorts it. The elements' energies are our DFT code's too, as the chemical potentials are. The structures, the spins, the orbitals that decide which states count and the relaxation that follows a capture are VASP's. So are r²SCAN's own gap and band edges above, and the energy by which the perfect crystal traps a carrier, which therefore compares only roughly with the energies here. Our DFT code holds the 4f electrons of Tm in the core too, with an f projector that was set by agreement with VASP.", "A charge between +2 and 0 may be stable too. At the level (0/−1) the hole is localised on a single O (one with 4 Ba, 1 Mg and 1 Nb neighbours). Its energy is taken from the orbital that it empties, in the distorted cell with that orbital filled, since r²SCAN would spread it out, and moves with the valence-band top from r²SCAN to HSE06.", "At a charge of −1, it has 6 O at 2.16 Å, where Tm had 6 O at 2.20 Å. At a charge of +2, with one unpaired electron and 77% of the atoms' spin on two O, it has 6 O at 1.94 to 2.23 Å, where Tm had 6 O at 2.20 Å, and lies 0.4 Å off the site, and one O atom has moved 1.6 Å off its site, and two O have formed a bond of 1.39 Å. At a charge of 0 the defect has the localised hole. 75% of its orbital is on one O, with 6% on another O nearby. The first O's bond to Nb, of 2.01 Å, lengthens by 0.25 Å, its bond to Mg, of 2.16 Å, shortens by 0.05 Å, and its 4 bonds to Ba, of 2.81 to 3.00 Å, lengthen by between 0.04 and 0.10 Å.", "At a charge of 0 the defect can capture an electron from the conduction-band bottom, which frees 3.70 eV. The atoms then move, by 3.1 amu^½ Å in mass-weighted distance, and give 1.24 eV to phonons, so the emission peaks at 2.45 eV. Of that relaxation, 0.42 eV is the correction for the cell's size, mostly for the ions' polarisation beyond it. The motion and its forces are only those within the cell. By the forces that set off that motion, the phonons' mean energy is 47 meV, and so the Huang–Rhys factor is 26. That makes the band 0.57 eV wide at half its height in the cold, and 0.67 eV at 300 K. The two states' parabolas cross 1.2 eV up, which is the classical barrier to capture without light. Any error in HSE06's gap passes into these energies. Stiff modes rule the phonons' mean energy, so the Huang–Rhys factor is a lower bound. The electron is taken from its band's edge, though by this method it first traps itself in this crystal, by 0.18 eV, which would lower the zero-phonon line by as much. In our tests in GaN, this method's emission peaks were 0.15 to 0.9 eV too low.", "Where this defect's charge is +2 or +1, an atom has left its site, or a carrier lies some way off, so the defect has no clear centre. The size correction's point charge is then put at whichever of several places, among the defect's parts, makes the correction largest. One point charge describes so extended a defect only roughly, so those energies and their levels are less sure.", "By this method a hole also traps itself in the perfect crystal, by 0.44 eV, so no more than the rest of its depth binds it to the defect.", "O₂ is taken as no richer than at 1000 K and 1 bar, and all else is at 0 K. With the Fermi level near enough to the valence-band top, or less than 2.57 eV below the conduction-band bottom, its energy may be below zero, and if so it would form until it had pushed the Fermi level back.", "Another form of this crystal is 1 meV per atom lower, so this one may be unstable to a distortion that this supercell can't hold.", "At one or more charges, the potentials at the distant atoms, on which the correction for the supercell's size is aligned, disagree among themselves. So that correction is unusually uncertain there, and the values that it's likeliest to spoil aren't given."]}, "run_times": {"this_property": ["Our DFT code, r²SCAN single point (10 atoms, 4×4×4 k-mesh): 6 s on 4 vCPUs (AMD EPYC).", "Our DFT code, HSE06 single point (10 atoms, 4×4×4 k-mesh): 11 s on 16 vCPUs (AMD EPYC).", "Our DFT code, r²SCAN single point with band energies (10 atoms, 5×5×5 k-mesh, bands at 4 k-points): 5 s on 4 vCPUs (AMD EPYC).", "Our DFT code, r²SCAN DFPT Γ-point phonons, permittivity and Born charges with their ground state (10 atoms, 4×4×4 k-mesh, 4×4×4 k-mesh for the field's response in a reduced basis, 8×8×8 k-mesh for the sum of the electric susceptibility): 3.4 min on 4 vCPUs (AMD EPYC).", "pydefect, finite-size charge corrections, 23 runs: 2 to 4 s each on 4 vCPUs, summing to 63 s.", "Our DFT code, r²SCAN single point, 6 runs (60 atoms, 1 k-point): from 13 s (charged cell) to 23 s (spin-polarised, charged cell) on 16 vCPUs (Intel Xeon), summing to 99 s.", "Our DFT code, r²SCAN single point with band energies (10 atoms, 5×5×5 k-mesh, bands at 16 k-points): 9 s on 16 vCPUs (Intel Xeon).", "Its runs, timed or not, include those on the perfect crystal, and any on an element, but not those behind its hull of competing phases."]}}